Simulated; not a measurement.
{"formula": "CaSc2VO6", "space_group": "P1", "property": "electric field gradients and quadrupole couplings", "method": {"name": "r²SCAN+U (U = 1 eV on V)", "program": "dft", "known_error": "In our tests on 74 crystals, none a known magnet or with a U, 83 quadrupole couplings lay typically 10% from the measured ones, but small ones can be far off, and in four salts with nearly degenerate d orbitals Fe's Mössbauer splittings were mostly 1.6 to 3 times too large."}, "notes": ["The gradients are for atoms at rest. Vzz is the tensor's principal value of largest size. A coupling is the size of eQVzz/h, for the isotope's tabulated quadrupole moment Q (Stone, IAEA, INDC(NDS)-0833, 2021). A site's number counts its element's sites in the structure's order.", "The gradients are those of the magnetic state, whose order, uneven filling of the orbitals or slight distortion can give a site a gradient or an asymmetry that the structure's symmetry forbids. Where it makes a site's atoms differ, the largest is given. An NQR line leaves out the hyperfine field of that order, which would split it.", "The remaining notes are on the crystal's structure and ground state.", "r²SCAN+U can choose the wrong magnetic order, or give one to a crystal that really has none.", "A U can give moments to a compound with one d electron that really has none, as it does the metal SrVO₃, and VO₂, whose ions really pair."], "caution": "Some of these results are doubtful; see the notes after them.", "values": {"sites": {"Ca": {"Vzz_1e21_V_per_m2": 3.6, "asymmetry": 0.09, "isotope": "43Ca", "quadrupole_coupling_size_MHz": 3.55, "highest_NQR_line_MHz": 0.76}, "Sc1": {"Vzz_1e21_V_per_m2": 3.16, "asymmetry": 0.48, "isotope": "45Sc", "quadrupole_coupling_size_MHz": 16.8, "highest_NQR_line_MHz": 3.52}, "Sc2": {"Vzz_1e21_V_per_m2": 2.06, "asymmetry": 0.34, "isotope": "45Sc", "quadrupole_coupling_size_MHz": 11.0, "highest_NQR_line_MHz": 2.32}, "V": {"Vzz_1e21_V_per_m2": 6.7, "asymmetry": 0.03, "Vzz_axis": "at 20° to its shortest bond (to O)", "isotope": "51V", "quadrupole_coupling_size_MHz": 8.42, "highest_NQR_line_MHz": 1.8}, "O1": {"Vzz_1e21_V_per_m2": 3.21, "asymmetry": 0.68, "isotope": "17O", "quadrupole_coupling_size_MHz": 1.99, "highest_NQR_line_MHz": 0.555}, "O2": {"Vzz_1e21_V_per_m2": -2.8, "asymmetry": 0.92, "isotope": "17O", "quadrupole_coupling_size_MHz": 1.73, "highest_NQR_line_MHz": 0.464}, "O3": {"Vzz_1e21_V_per_m2": 3.4, "asymmetry": 0.75, "isotope": "17O", "quadrupole_coupling_size_MHz": 2.11, "highest_NQR_line_MHz": 0.58}, "O4": {"Vzz_1e21_V_per_m2": 3.26, "asymmetry": 0.79, "isotope": "17O", "quadrupole_coupling_size_MHz": 2.02, "highest_NQR_line_MHz": 0.553}, "O5": {"Vzz_1e21_V_per_m2": -1.47, "asymmetry": 0.94, "isotope": "17O", "quadrupole_coupling_size_MHz": 0.912, "highest_NQR_line_MHz": 0.244}, "O6": {"Vzz_1e21_V_per_m2": 3.25, "asymmetry": 0.89, "isotope": "17O", "quadrupole_coupling_size_MHz": 2.01, "highest_NQR_line_MHz": 0.543}}}, "structure": {"cell": {"a": 5.295, "b": 5.345, "c": 5.648, "alpha": 61.93, "beta": 62.82, "gamma": 60.61}, "sites": [["Ca", "1a", 0, 0, 0], ["Sc", "1a", 0.217, 0.2121, 0.3458], ["Sc", "1a", 0.7186, 0.7298, 0.8235], ["V", "1a", 0.5182, 0.527, 0.4357], ["O", "1a", 0.1313, 0.7916, 0.6227], ["O", "1a", 0.3564, 0.5729, 0.1585], ["O", "1a", 0.4289, 0.1395, 0.6307], ["O", "1a", 0.5697, 0.912, 0.1523], ["O", "1a", 0.7698, 0.4417, 0.6241], ["O", "1a", 0.9065, 0.3618, 0.1507]], "relaxed_in": "r²SCAN+U (U = 1 eV on V)", "starting_structure": "a calculated one from the Alexandria database"}, "ground_state": {"method": "r²SCAN+U", "program": "dft", "energy_above_hull_meV_per_atom": 94, "magnetic_order": "ferromagnetic", "kind_of_order_is_decided_in_this_method": false}, "notes_on_the_results": {"notes": ["By Löwdin's projections, V's d orbitals hold 3.12 electrons, and dxy + dx²−y² − (dxz + dyz)/2 − dz² is +0.60, with z along the axis of Vzz. These counts move charge from anions to cations, so they compare only between sites with like neighbours, and to about 0.03 electron. A positive imbalance makes Vzz more positive, but uneven p orbitals, which aren't counted, often outweigh it.", "Where the asymmetry is near 1, Vzz's sign and axis say little.", "The remaining notes are on the crystal's structure and ground state.", "The magnetic order is undecided, since the lowest states are too close to rank with confidence.", "The gap depends on the order: in r²SCAN+U and on the same k-points, another state, with opposed spins and no net moment, has a gap that is 0.10 eV wider.", "The electrons with a U may settle in several states, and this is the lowest that a search found in this cell."]}, "run_times": {"this_property": ["r²SCAN+U single point with electric field gradients (10 atoms, 392 k-points, spin-polarised): 47 s on 16 vCPUs (AMD EPYC).", "r²SCAN+U single point (10 atoms, 392 k-points, spin-polarised): 54 s on 16 vCPUs (AMD EPYC).", "Together these used 27 vCPU-minutes."]}}